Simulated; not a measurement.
{"property": "adsorption energy", "adsorbate": "AlEt3", "adsorbate_name": "triethylaluminium", "adsorbate_formula": "C6H15Al", "surface": "bare NiSi(010), in the setting Pnma, whose b is the shortest axis", "series": ["Adsorption of compounds of Al on bare NiSi(010), in the setting Pnma, whose b is the shortest axis, changing the ligands", "Adsorption of AlEt3 on bare silicides and aluminides, changing the compound"], "definition": "The energy of the slab with one adsorbate, less those of the relaxed clean slab and the free adsorbate, so that a negative one means binding. It has no zero-point, thermal or spin–orbit term.", "method": "Plane-wave PAW DFT, with a dipole correction and Gaussian smearing of 0.2 eV, extrapolated to none. r²SCAN+rVV10 relaxed the slabs at a cutoff of 570 eV with a shifted 2×2 mesh, and their energies are single points with a shifted 3×3 mesh. rev-vdW-DF2 and vdW-DF2 each relaxed the lowest structure and its references again, with no search of its own (so a looser form may be lower in it) and with the slab scaled to its own lattice, at 510 eV (570 for vdW-DF2). The free adsorbate is in a box, at Γ with 0.01 eV of smearing, relaxed from a conformer that the learned potential OrbMol chose. The DFT code's cutoffs are the middle of a smooth edge, and its single points have its search for lower electronic states. The slab's runs have no spin.", "slab": "The slab was cut from the bulk crystal, with 5 atomic layers. The lowest 2 are held at the bulk's places. Its cell has 40 Ni and 40 Si, and one adsorbate on one side, which is 0.89 per nm².", "search": "The learned potential PET-MAD with D3 and another learned potential proposed poses from 240 starts and 48 further moves. DFT took a few steps in 16 trials, and went on to relax 8. The search was for the whole molecule, and didn't look for its reactions, whose products may lie much lower. Starts were put in contact, so a barrier may lie between the gas and a structure here.", "known_errors": "This sort of face wasn't checked against measurements. On others r²SCAN+rVV10 mostly bound small adsorbates too strongly, with mean errors of 23% for atoms, radicals and CO on bare metals, 31% for other molecules there and 41% on bare conducting compounds. Against the RPA on its own structures, on Cu, Ru, Mo and TiN, r²SCAN+rVV10 bound molecules more strongly by 0.42 eV on average (44%, in 38 cases), and atoms and radicals by 0.45 eV (12%, in 17). rev-vdW-DF2 did so by 21% and 13%. In 70 random cases, two searches that were at least as thorough as this one differed by over 0.05 eV in five (by up to 1.2 eV, or about 50%), and in a sixth only one of them found a minimum with the molecule whole. So a lower structure is missed in a few per cent or more. In 25 cases, 1.3 to 2 times the area moved the energy by 0.02 eV on average (1%), and 0.19 at most. On ten metallic faces two more held layers moved CO's and O's energies by 0.06 eV on average (2%), and by 0.13 at most.", "notes": ["This five-layer slab takes a (1×2) distortion of up to 0.5 Å, which is calculated and not a measured one, and an adsorbate can change it.", "The energies count from a single molecule, but its vapour can be largely dimers or larger clusters, from which it would bind less strongly.", "The energies here count from a higher, metastable form."], "doubts": ["Some of these results are doubtful; see the notes after them."], "adsorption_energy_eV": {"r²SCAN+rVV10": -1.75, "rev-vdW-DF2": -1.49, "vdW-DF2": -0.5}, "agreement": "The 3 functionals agree on the sign. They span 1.25 eV, or 71% of r²SCAN+rVV10's value.", "lower_product_from_another_start": {"about": "So in r²SCAN+rVV10 the whole adsorbate is at best metastable. The barrier to this wasn't calculated and may be high, and other products may lie lower.", "binding": "It is split into C4H10Al (bonded to the surface's Ni) and C2H5 (bonded to the surface's Si). Within the adsorbate 1 Al–C bond opened.", "energy_from_the_same_zero_eV": {"r²SCAN+rVV10": -2.98, "rev-vdW-DF2": -2.59, "vdW-DF2": -1.58}}, "log10_of_the_desorption_rate_per_s": {"about": "Only an estimate, which takes the binding energy for the barrier. Its prefactor of 1e16 per second is assumed, and could be off by two or three powers of ten. Each 0.1 eV of error in the energy is about another, and r²SCAN+rVV10 mostly binds too strongly, so the true rate is probably higher, and may lie outside the range. A reaction may come first.", "150 °C": {"r²SCAN+rVV10": -5, "range_over_the_functionals": [-5, 10]}, "300 °C": {"r²SCAN+rVV10": 1, "range_over_the_functionals": [1, 12]}}, "in_r²SCAN+rVV10": {"geometry": {"about": "A bond here is a distance within 0.4 Å of the sum of two covalent radii, or 0.3 Å with H.", "binding": "Its Al is bonded to 2 Ni of the surface; 1 of its C is bonded to 1 Ni of the surface.", "bonds_to_the_surface": {"adsorbate Al (which had bonds to 3 C) to surface Ni": {"ang": [2.45, 2.59], "bond_index_ICOBI": [0.24, 0.23]}, "adsorbate C (which had bonds to 1 C, 2 H and 1 Al) to surface Ni": {"ang": [2.1], "bond_index_ICOBI": [0.29]}}, "height_of_its_lowest_Al_over_the_outermost_Ni_and_Si_ang": 2.29, "its_most_changed_bonds_free_and_adsorbed_ang": {"Al–C": [[1.963, 2.21], [1.963, 2.003], [1.963, 1.979]], "C–H": [[1.093, 1.117], [1.098, 1.111], [1.099, 1.095], [1.092, 1.095]], "C–C": [[1.534, 1.516], [1.534, 1.529], [1.534, 1.533]]}, "angles_free_and_adsorbed_deg": {"at its bonded Al": [[119.9, 120.0, 120.1], [106.2, 106.3, 112.5]]}, "largest_move_in_the_slab_but_for_H_ang": {"Ni": 0.49}, "shortest_distance_to_its_periodic_images_ang": 4.02}, "parts_of_the_energy_eV": {"straining_the_slab": 0.32, "straining_the_adsorbate": 1.38, "between_its_periodic_images_without_the_slab": -0.01, "joining_the_two_in_those_shapes": -3.44}, "rVV10's_term_within_the_whole_eV": -0.67, "bader_charges_e": {"net_on_the_adsorbate's_atoms": 0.21, "at_its_closest_bonds_before_and_after": {"adsorbate C (which had bonds to 1 C, 2 H and 1 Al)": [-0.7, -0.51], "adsorbate Al (which had bonds to 3 C)": [2.32, 2.25], "surface Ni": [-0.53, -0.43]}}, "dipole_of_the_free_adsorbate_debye": 0.01, "work_function_clean_and_covered_eV": [4.81, 4.47], "d_band_centre_of_the_clean_site_from_the_fermi_level_eV": {"Ni": -1.97}, "other_relaxed_structures": [{"binding": "Its Al is bonded to 1 Si of the surface; 1 of its H is bonded to 1 Ni of the surface.", "closest_bonds": ["adsorbate Al (which had bonds to 3 C) to surface Si, 2.61 Å", "adsorbate H (which had bonds to 1 C) to surface Ni, 1.85 Å"], "energy_from_the_same_zero_eV": -1.47}], "structure": {"about": "In Å, from the slab's nearest atom, with z along the outward normal.", "cell_ang": [[10.179, 0.0, 0.0], [0.0, 11.095, 0.0], [0.0, 0.0, 28.0]], "adsorbate": ["Al 1.48 -0.55 1.87", "C -1.61 -0.40 2.61", "C -0.49 0.43 1.99", "H -1.97 0.04 3.54", "H -2.47 -0.47 1.93", "H -1.30 -1.43 2.82", "H 0.19 0.75 2.81", "H -0.87 1.41 1.66", "C 2.70 -2.86 3.24", "C 1.35 -2.20 2.95", "H 3.43 -2.14 3.63", "H 2.63 -3.67 3.97", "H 3.14 -3.28 2.33", "H 0.65 -2.94 2.54", "H 0.90 -1.87 3.90", "C 2.56 2.21 2.30", "C 2.81 0.75 2.62", "H 2.43 2.39 1.21", "H 1.65 2.60 2.77", "H 3.39 2.88 2.57", "H 2.79 0.60 3.71", "H 3.82 0.46 2.31"], "nearest_atoms_of_the_slab": ["Ni 0.00 0.00 0.00", "Si 1.52 1.56 -0.58", "Ni -2.54 -0.52 -0.50", "Ni 2.52 -0.57 -0.50", "Ni 5.05 0.24 -0.39", "Si 1.81 -3.00 -0.45", "Si 4.18 4.44 -0.43", "Ni 2.59 3.35 -1.81", "Si 4.35 -1.99 -0.43", "Si -3.42 1.66 -0.46", "Si -0.83 -2.13 -0.45", "Ni 2.49 -5.22 -0.41", "Ni -0.01 -4.45 -0.47", "Si -1.37 1.05 -1.73", "Si 3.57 1.13 -1.81", "Si -3.33 -3.01 -0.42", "Ni 5.07 -4.48 -0.51", "Si -0.89 4.44 -0.34", "Ni 0.06 2.83 -1.80"]}}, "as_the_other_functionals_relaxed_it": {"rev-vdW-DF2": {"lattice_longer_by_percent": 0.9, "binding": "Its Al is bonded to 2 Ni of the surface; 1 of its C is bonded to 1 Ni of the surface. Within the slab 4 Ni–Si bonds formed.", "bond_from_its_Al_to_Ni_ang": 2.46, "clean_slab's_largest_move_from_r²SCAN+rVV10's_scaled_one_ang": 0.5}, "vdW-DF2": {"lattice_longer_by_percent": 4.0, "bond_from_its_Al_to_Ni_ang": 2.5, "clean_slab's_largest_move_from_r²SCAN+rVV10's_scaled_one_ang": 0.5}}, "orbital_levels_from_the_vacuum_eV": {"about": "An empty level within 1.2 eV of the vacuum is left out.", "r²SCAN+rVV10": {"free_adsorbate": {"highest_filled": -5.91}}}, "notes_on_the_results": {"doubts": ["In rev-vdW-DF2 an atom of the slab far from the adsorbate moved by 0.4 Å, so that value may depend on the size of the cell, and compare two forms of the slab."]}, "runs_below": "They are those on the slab with its adsorbate, and any that ran out of memory. The references' had like inputs, and are left out with their warnings. The first steps were stopped after six on purpose, which the DFT code can call a failure.", "run_times": ["relaxations with a learned potential, and not DFT (102 atoms): 49 s on one shared H100.", "search for poses with the learned potential PET-MAD-S 1.6.0 and D3 (102 atoms): 1,739 s on 16 vCPUs (AMD EPYC).", "r²SCAN+rVV10 first steps from several poses in the DFT code, 5 runs (102 atoms): 330 to 846 s each on 8 vCPUs (AMD EPYC).", "r²SCAN+rVV10 relaxation, 8 runs (102 atoms): 127 to 5,027 s each on 8 vCPUs (AMD EPYC, Intel Xeon).", "run in the DFT code that needed more memory: 478 s on 8 vCPUs (AMD EPYC).", "r²SCAN+rVV10 single point (102 atoms): 396 s on 16 vCPUs (AMD EPYC).", "r²SCAN+rVV10 single point, 2 runs (102 atoms): 362 to 388 s each on 8 vCPUs (AMD EPYC).", "rev-vdW-DF2 relaxation, 2 runs (102 atoms): 351 to 455 s each on 8 vCPUs (AMD EPYC, Intel Xeon).", "rev-vdW-DF2 single point, 2 runs (102 atoms): 331 to 495 s each on 8 vCPUs (Intel Xeon).", "vdW-DF2 relaxation, 2 runs (102 atoms): 1,538 to 5,455 s each on 8 vCPUs (Intel Xeon).", "vdW-DF2 single point, 2 runs (102 atoms): 228 to 372 s each on 8 vCPUs (Intel Xeon)."]}